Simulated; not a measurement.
{"formula": "Ti5TaRh2", "space_group": "I4/mmm", "property": "orbital make-up of the electronic states", "method": {"name": "r²SCAN, with Löwdin's projections of the states", "program": "our DFT code", "known_error": "In our tests on 61 crystals, our DFT code and VASP agreed within 0.05 eV on a centre and 1 point on a share nine times in ten, but another choice of orbitals often changes a share by 10 to 60% of itself, and typically moves a centre by 0.1 eV, or by 0.3 for an early metal's d and 0.7 for a metal's p."}, "notes": ["Our DFT code projects the states on free atoms' orbitals, made orthogonal by Löwdin's method, and our own script averages over energy, so counts and shares are approximate.", "A shell's centre is the mean energy of the middle 80% of its filled states, over all its element's atoms, and its marks are the means around their 10% and 90% points. Its count includes its share of the bonds, so a formally empty shell has one too.", "Energies are from the Fermi level, and states are counted down to −12 eV, or −17 for Ti 3d and Ta 5d. A shell may have gaps between its marks, so its centre is a mean and needn't be a level. Weight in a distant band can pull a mark far out, and the centre too.", "Densities of states are of both spins, and are converged to about 5%, except beside narrow peaks and in dips. Those at the Fermi level are averaged over about 0.1 eV, so beside a steep edge they take in its tail.", "The rest of the states lies in shells that aren't named, such as most elements' outer s, or in no orbital, as between the atoms. Most metals' empty p shells aren't projected on, so their neighbours' counts and shares take in part of that weight.", "These states are calculated without spin–orbit coupling, which would split Ta 5d.", "The remaining notes are on the crystal's structure and ground state.", "r²SCAN can give a metal moments that are too large, or that the real one lacks, and can choose the wrong order."], "caution": "The crystal's structure or ground state is in some doubt; see the notes after the results.", "values": {"filled_shells": {"Ti 3d": {"electrons_per_atom": 2.9, "centre_eV": -1.61, "lower_mark_eV": -3.7, "upper_mark_eV": -0.3}, "Ta 5d": {"electrons_per_atom": 4.3, "centre_eV": -1.58, "lower_mark_eV": -3.7, "upper_mark_eV": -0.3}, "Rh 4d": {"electrons_per_atom": 8.3, "centre_eV": -3.16, "lower_mark_eV": -4.1, "upper_mark_eV": -1.8}}, "states_at_the_fermi_level_per_eV_per_atom": 0.78, "mean_states_per_eV_per_atom_in_ranges_from_the_fermi_level": {"−1.5 to 0 eV": 1.06, "−0.3 to 0 eV": 1.07, "0 to 0.3 eV": 0.67, "0 to 1.5 eV": 1.08}, "shares_at_the_fermi_level_percent": {"Ti 3d": 59, "Ta 5d": 17, "Rh 4d": 8, "the rest": 16}, "states_at_the_fermi_level_per_eV_per_atom_of_its_element": {"Ti 3d": 0.74, "Ta 5d": 1.06, "Rh 4d": 0.24}}, "structure": {"cell": {"a": 6.37, "c": 6.211}, "sites": [["Ti", "2a", 0, 0, 0], ["Ti", "8f", 0.25, 0.25, 0.25], ["Ta", "2b", 0, 0, 0.5], ["Rh", "4c", 0, 0.5, 0]], "relaxed_in": "r²SCAN", "starting_structure": "a calculated one from the Alexandria database"}, "ground_state": {"method": "r²SCAN", "program": "our DFT code", "energy_above_hull_meV_per_atom": 95, "magnetic_order": "antiferromagnetic"}, "notes_on_the_results": {"notes": ["Within 1.5 eV of the Fermi level the density of states, per eV and atom and averaged over about 0.1 eV, is highest (1.42) at +1.30 eV. Within 1.5 eV of the Fermi level it is lowest (0.63) at +0.15 eV.", "The remaining notes are on the crystal's structure and ground state.", "The crystal's relaxation began in space group I4mm with 8 atoms in the primitive cell, and ended within 0.03 Å of the higher symmetry of space group I4/mmm.", "In its magnetic order, a distortion strains the crystal by up to 0.5%, which is averaged out in the structure that is given."]}, "run_times": {"this_property": ["Our DFT code, r²SCAN single point with density of states (16 atoms, 196 k-points, 1,352-point k-mesh for the density of states, spin-polarised): 63 s on 16 vCPUs (AMD EPYC)."]}}